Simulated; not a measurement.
{"formula": "C5H5NIBr", "space_group": "P-1", "property": "Bader charges", "method": {"name": "r²SCAN+rVV10, with Bader's analysis of the density", "program": "our DFT code", "known_error": "In our tests on over 100 crystals, our DFT code's and VASP's mean charges of an element differed by 0.01 e in the median, and by about 0.3 e at most, in perchlorates, where our DFT code's match a calculation with all the electrons."}, "notes": ["Sites are numbered by element in the order of the structure's list, and are given only where an element's atoms differ by 0.05 e or more.", "A Bader charge is not an oxidation state: in a salt it's usually smaller, and in an alloy it also counts how the atoms share the space.", "Our own script averages the atoms' charges, and gives any maximum of the density on a bond between two like atoms of a non-metal or metalloid to those atoms.", "The values leave out spin–orbit coupling.", "The remaining notes are on the crystal's structure and ground state.", "In a crystal of molecules, the gap in r²SCAN+rVV10 was typically 35 to 45% narrower than by G₀W₀ in our tests.", "With spin–orbit coupling a gap in r²SCAN+rVV10 is usually too narrow, so it needn't be nearer the real one than the gap without."], "values": {"mean_charges_e": {"C": 0.2, "H": 0.21, "N": -1.37, "I": -0.7, "Br": -0.01}, "charges_of_unlike_sites_e": {"C1": 0.07, "C2": 0.5, "C3": 0.05, "C4": -0.1, "C5": 0.48, "H1": 0.14, "H2": 0.17, "H3": 0.12, "H4": 0.16, "H5": 0.49}, "mean_basin_volumes_Å3": {"C": 10.6, "H": 5.4, "N": 13.6, "I": 53.2, "Br": 36.5}}, "structure": {"cell": {"a": 4.911, "b": 8.37, "c": 9.323, "alpha": 77.47, "beta": 78.81, "gamma": 89.32}, "sites": [["C", "2i", 0.0077, 0.1279, 0.2335], ["C", "2i", 0.0143, 0.439, 0.2883], ["C", "2i", 0.134, 0.5907, 0.815], ["C", "2i", 0.1314, 0.7468, 0.8444], ["C", "2i", 0.1503, 0.165, 0.336], ["H", "2i", -0.0085, 0.9953, 0.785], ["H", "2i", 0.0277, 0.5577, 0.3155], ["H", "2i", 0.2475, 0.4923, 0.8704], ["H", "2i", 0.2679, 0.076, 0.4001], ["H", "2i", 0.2645, 0.338, 0.4372], ["N", "2i", 0.1548, 0.3181, 0.3577], ["I", "2i", 0.5055, 0.2404, 0.6495], ["Br", "2i", 0.3063, 0.7844, 0.9975]], "relaxed_in": "r²SCAN+rVV10", "starting_structure": "a measured one from the Crystallography Open Database"}, "ground_state": {"method": "r²SCAN+rVV10", "program": "our DFT code", "energy_above_hull_meV_per_atom": 246, "magnetic_order": "none"}, "notes_on_the_results": {"notes": ["The remaining notes are on the crystal's structure and ground state.", "Its volume ends 5% smaller than in the measured structure from which it began. The calculation leaves out thermal and zero-point expansion."]}, "run_times": {"this_property": ["Our DFT code, r²SCAN+rVV10 single point with Bader charges (26 atoms, 128 k-points): 22 s on 16 vCPUs (AMD EPYC)."]}}